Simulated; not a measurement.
{"formula": "FeCl2F", "space_group": "Pnna", "property": "Bader charges", "method": {"name": "r²SCAN+U (U = 2.5 eV on Fe), with Bader's analysis of the density", "program": "our DFT code", "known_error": "In our tests on over 100 crystals, our DFT code's and VASP's mean charges of an element differed by 0.01 e in the median, and by about 0.3 e at most, in perchlorates, where our DFT code's match a calculation with all the electrons."}, "notes": ["A Bader charge is not an oxidation state: in a salt it's usually smaller, and in an alloy it also counts how the atoms share the space.", "Our own script averages the atoms' charges, and gives any maximum of the density on a bond between two like atoms of a non-metal or metalloid to those atoms.", "The remaining notes are on the crystal's structure and ground state.", "In our tests on five chlorides and bromides, the gap in r²SCAN with a U was up to 1.5 eV too narrow. We have tested no fluoride, whose gap may be several eV too narrow.", "r²SCAN+U can choose the wrong magnetic order, or give one to a crystal that really has none."], "structure": {"cell": {"a": 6.148, "b": 5.386, "c": 9.432}, "sites": [["Fe", "4c", 0.25, 0, 0.1049], ["Cl", "8e", 0.0765, 0.2373, 0.922], ["F", "4d", 0.1721, 0.25, 0.25]], "relaxed_in": "r²SCAN+U (U = 2.5 eV on Fe)", "starting_structure": "a calculated one from the Open Quantum Materials Database"}, "values": {"mean_charges_e": {"Fe": 1.84, "Cl": -0.55, "F": -0.74}, "mean_basin_volumes_Å3": {"Fe": 8.8, "Cl": 26.9, "F": 15.4}}, "ground_state": {"method": "r²SCAN+U", "program": "our DFT code", "energy_above_hull_meV_per_atom": 74, "magnetic_order": "antiferromagnetic"}, "run_times": {"this_property": ["Our DFT code, r²SCAN+U single point with Bader charges (16 atoms, 120 k-points, spin-polarised): 57 s on 16 vCPUs (Intel Xeon)."]}}